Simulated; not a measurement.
{"formula": "Ca2PbGeCl8", "space_group": "P2/m", "property": "electric field gradients and quadrupole couplings", "method": {"name": "r²SCAN+rVV10", "program": "dft", "known_error": "In our tests on 74 crystals, 83 quadrupole couplings of various elements lay typically 10% from the measured ones, and within 25% four times in five, though small ones can be far off."}, "notes": ["The gradients are for atoms at rest. Vzz is the tensor's principal value of largest size. A coupling is the size of eQVzz/h, for the isotope's tabulated quadrupole moment Q (Stone, IAEA, INDC(NDS)-0833, 2021). A site's number counts its element's sites in the structure's order.", "Spin–orbit coupling is left out, which can move the gradients at and beside Pb. In our tests it moved some heavy elements' by next to nothing, and Bi's in Bi₂Se₃ by over half.", "We haven't compared a gradient at Pb with measurement, so the known error doesn't cover it.", "The remaining notes are on the crystal's structure and ground state.", "Without spin–orbit coupling, the gap in r²SCAN+rVV10 of a halide of Tl or Pb is typically about 10% too narrow.", "With spin–orbit coupling a gap in r²SCAN+rVV10 is usually too narrow, so it needn't be nearer the real one than the gap without."], "caution": "Some of these results are doubtful; see the notes after them.", "values": {"sites": {"Ca": {"Vzz_1e21_V_per_m2": -0.78, "asymmetry": 0.93, "isotope": "43Ca", "quadrupole_coupling_size_MHz": 0.765, "highest_NQR_line_MHz": 0.149}, "Pb": {"Vzz_1e21_V_per_m2": 6.7, "asymmetry": 0.58}, "Ge": {"Vzz_1e21_V_per_m2": 1.27, "asymmetry": 0.54, "isotope": "73Ge", "quadrupole_coupling_size_MHz": 6.02, "highest_NQR_line_MHz": 0.98}, "Cl1": {"Vzz_1e21_V_per_m2": -4.85, "asymmetry": 0.75, "Vzz_axis": "at 78° to its shortest bond (to Ca)", "isotope": "35Cl", "quadrupole_coupling_size_MHz": 9.59, "highest_NQR_line_MHz": 5.22}, "Cl2": {"Vzz_1e21_V_per_m2": 7.67, "asymmetry": 0.83, "Vzz_axis": "towards a neighbouring Ge", "isotope": "35Cl", "quadrupole_coupling_size_MHz": 15.2, "highest_NQR_line_MHz": 8.4}, "Cl3": {"Vzz_1e21_V_per_m2": -7.59, "asymmetry": 0.5, "Vzz_axis": "at 86° to its shortest bond (to Ge)", "isotope": "35Cl", "quadrupole_coupling_size_MHz": 15.0, "highest_NQR_line_MHz": 7.8}}}, "structure": {"cell": {"a": 6.202, "b": 8.291, "c": 6.491, "beta": 90.1}, "sites": [["Ca", "2i", 0, 0.2566, 0], ["Pb", "1g", 0.5, 0, 0.5], ["Ge", "1h", 0.5, 0.5, 0.5], ["Cl", "2m", 0.236, 0, 0.1386], ["Cl", "2n", 0.2462, 0.5, 0.1617], ["Cl", "4o", 0.2524, 0.2675, 0.6558]], "relaxed_in": "r²SCAN+rVV10", "starting_structure": "a calculated one from the Alexandria database"}, "ground_state": {"method": "r²SCAN+rVV10", "program": "dft", "energy_above_hull_meV_per_atom": 56, "magnetic_order": "none"}, "notes_on_the_results": {"notes": ["By Löwdin's projections, Cl1's p orbital along the axis of Vzz holds 1.91 electrons, and the two across it 1.81 each on average; Cl2's p orbital along the axis of Vzz holds 1.73 electrons, and the two across it 1.88 each on average; Cl3's p orbital along the axis of Vzz holds 1.92 electrons, and the two across it 1.77 each on average. These counts move charge from anions to cations, so they compare only between sites with like neighbours, and to about 0.03 electron. In our tests an imbalance of under 0.2 electron followed the gradient poorly.", "Where the asymmetry is near 1, Vzz's sign and axis say little."]}, "run_times": {"this_property": ["r²SCAN+rVV10 single point with electric field gradients (12 atoms, 108 k-points): 12 s on 16 vCPUs (Intel Xeon).", "r²SCAN+rVV10 single point (12 atoms, 108 k-points): 17 s on 16 vCPUs (Intel Xeon).", "Together these used 7.7 vCPU-minutes."]}}